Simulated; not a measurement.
{"title": "Diffusion of H through WSi₂, as an interstitial", "series": ["H in silicides, between the sites", "Light impurities in WSi₂, between the sites"], "method": "Plane-wave PAW DFT in VASP 6.6.1, in a neutral periodic cell of the ideal crystal, of fixed size, with no spin–orbit coupling. The supercells have no spin, though PBEsol tested the guest's main structures for a moment. The learned potentials PET-OMat-S 1.0 and PET-MAD-S 1.6 proposed structures and shaped the optimiser's steps, and give none of the values. r²SCAN relaxed them with quicker settings: a coarse 2×2×2 k-mesh, a smearing of 0.2 eV, a cutoff of 400 eV, and softer PAW datasets, some with fewer semicore shells. Those also gave the guest's force constants, by central differences with the host held still. Its final energies are single points at 500 eV, with the recommended or harder datasets, on a 4×4×4 mesh in the coarse mesh's density (Harris's energy), extrapolated from a smearing of 0.1 eV to none. For those each structure was given any symmetry that it had within 0.1 Å, and stretched to those datasets' lattice, which was relaxed at 800 eV. r²SCAN+rVV10, PBEsol and RPBE gave single points at those structures on the coarse mesh, stretched to each one's own lattice (for r²SCAN+rVV10 only to first order, by the pressure), and take r²SCAN's correction for the mesh and its force constants. Each relaxed its own gases and elements.", "search": "Between them the potentials found 14 forms and tried 105 paths. r²SCAN's runs on those that could matter numbered 14 for single points, 3 for relaxations and 11 for searches for saddles. Each new saddle that converged was followed down to its ends. Twenty random cases were searched again, harder and from another seed but with the same potentials. They gave no path that was over 0.02 eV (1%) lower. The guest may push out a host atom that stays near, but the crystal has no other defect. In a real film, grain boundaries are often much faster than the lattice.", "definitions": "A migration barrier is the highest saddle of the lowest path found on which the guest can travel without end in those directions, over its lowest form. Directions are on the conventional cell's three axes. The diffusivity is a lone interstitial's, from harmonic transition-state theory for each hop found, summed over the crystal's network of them. It counts only the guest's own vibrations, and leaves out the host's, tunnelling, recrossing, expansion, melting and changes of phase. The theory fails where a barrier is under a few kT, and an error of 0.1 eV is 0.75 decades at 400 °C. The activation energy and D₀ are those of the tangent to ln D against 1/kT. The permeability is the interstitials' steady flux times a film's thickness, with 1 bar of each named gas on one side and no guest on the other. It assumes a dilute solution, surfaces in equilibrium with the gases, and that no compound of the guest forms, so under a reactive gas it's only a coefficient, to be scaled down to the guest's real activity. A relaxation volume is the defect's swelling of the crystal at a fixed shape: the rise in the cell's pressure times its volume, over the bulk modulus for an even scaling of the perfect crystal. A free crystal's can differ much where the crystal is anisotropic or its atoms shift under pressure, and a small one even in sign. The strain energy is roughly what the even swelling would release, and hasn't been taken off.", "known_errors": "The main method was set against measurements of hydrogen in compounds: 1 of its activation energies was off by 22% (0.10 eV too high). That had too few cases for a verdict. Any other quantity here is unchecked. In tests, a still finer mesh moved barriers by up to 0.04 eV (3%) in eight cases, harder datasets at 600 eV by up to 0.01 eV (1%) in six, and a self-consistent density by as much in five. The fine mesh's own correction can be 0.2 eV (about 10%), so the path that the coarse one chose may not be quite the lowest. The cell's size wasn't tested. Relaxation volumes come from the coarse mesh, and were up to 12% off for five interstitials, and probably about 20% for copper's vacancy, though one doubtful test gave 50%. A hop that seemed to lie well under the highest had only one single point, which can miss its top.", "doubts": ["Some of these results are doubtful; see the notes after them."], "host": {"name": "WSi₂", "structure": "tetragonal MoSi₂ type", "space_group": "I4/mmm (139)", "r²SCAN lattice constants, Å": [3.213, 3.213, 7.805], "r²SCAN bulk modulus, under a uniform stretch with no relaxation, GPa": 238, "supercell": "192 sites, about 15 Å or more from their images", "formation energy, eV per atom": {"r²SCAN": -0.3, "r²SCAN+rVV10": -0.33, "PBEsol": -0.45, "RPBE": -0.31}, "r²SCAN mean Bader charges, e": {"W": 0.08, "Si": -0.04}}, "traps": "In r²SCAN, the Si vacancy binds this guest by 1.76 eV. In r²SCAN, the W vacancy binds this guest by 0.77 eV. Such traps lower the effective diffusivity, but not the steady permeation by interstitials.", "values": {"migration barrier within the (0 0 1) plane, eV": {"static": {"r²SCAN": 0.31, "r²SCAN+rVV10": 0.32, "PBEsol": 0.38, "RPBE": 0.31}, "with zero-point energies": {"r²SCAN": 0.31, "r²SCAN+rVV10": 0.32, "PBEsol": 0.38, "RPBE": 0.32}}, "migration barrier in all three dimensions, eV": {"static": {"r²SCAN": 0.73, "r²SCAN+rVV10": 0.73, "PBEsol": 0.78, "RPBE": 0.71}, "with zero-point energies": {"r²SCAN": 0.69, "r²SCAN+rVV10": 0.7, "PBEsol": 0.75, "RPBE": 0.67}}, "agreement": "r²SCAN, r²SCAN+rVV10, PBEsol and RPBE put the lowest static barrier from 0.31 to 0.38 eV, a spread of 23% of r²SCAN's value.", "diffusivity in the fastest direction": {"direction, in r²SCAN at 400 °C": "within the (0 0 1) plane", "log₁₀ D, with D in m²/s": {"100 °C": {"r²SCAN": -10.6, "r²SCAN+rVV10": -10.7, "PBEsol": -11.5, "RPBE": -10.7}, "400 °C": {"r²SCAN": -8.6, "r²SCAN+rVV10": -8.6, "PBEsol": -9.1, "RPBE": -8.6}, "800 °C": {"r²SCAN": -7.6, "r²SCAN+rVV10": -7.7, "PBEsol": -7.9, "RPBE": -7.6}}, "activation energy at 400 °C, eV": {"r²SCAN": 0.34, "r²SCAN+rVV10": 0.35, "PBEsol": 0.41, "RPBE": 0.34}, "log₁₀ D₀ at 400 °C, with D₀ in m²/s": {"r²SCAN": -6.0, "r²SCAN+rVV10": -6.0, "PBEsol": -6.0, "RPBE": -6.0}}, "diffusivity in the slowest direction": {"direction, in r²SCAN at 400 °C": "along [0 0 1]", "log₁₀ D, with D in m²/s": {"100 °C": {"r²SCAN": -15.2, "r²SCAN+rVV10": -15.3, "PBEsol": -16.0, "RPBE": -15.0}, "400 °C": {"r²SCAN": -10.8, "r²SCAN+rVV10": -10.9, "PBEsol": -11.2, "RPBE": -10.7}, "800 °C": {"r²SCAN": -8.8, "r²SCAN+rVV10": -8.8, "PBEsol": -9.1, "RPBE": -8.7}}, "activation energy at 400 °C, eV": {"r²SCAN": 0.73, "r²SCAN+rVV10": 0.74, "PBEsol": 0.79, "RPBE": 0.71}, "log₁₀ D₀ at 400 °C, with D₀ in m²/s": {"r²SCAN": -5.3, "r²SCAN+rVV10": -5.3, "PBEsol": -5.3, "RPBE": -5.3}}, "r²SCAN's diffusivity of deuterium over that of H": {"100 °C": 0.94, "400 °C": 0.82, "800 °C": 0.76}, "log₁₀ of the permeability in the fastest direction, in atoms m⁻¹ s⁻¹": {"under H₂": {"100 °C": {"r²SCAN": -5.3, "r²SCAN+rVV10": -5.0, "PBEsol": -2.9, "RPBE": -6.1}, "400 °C": {"r²SCAN": 5.7, "r²SCAN+rVV10": 5.9, "PBEsol": 7.1, "RPBE": 5.3}, "800 °C": {"r²SCAN": 10.8, "r²SCAN+rVV10": 10.9, "PBEsol": 11.6, "RPBE": 10.5}}}}, "the lowest form, in r²SCAN": {"form": "The guest lies 1.65 Å from the nearest site, which is one of Si.", "guest's nearest atoms' distances, Å": {"Si": [1.8, 1.8], "W": [1.85, 1.85]}, "guest's Bader charge, e": -0.63, "guest's Bader volume, Å³": 3.8, "quanta of the guest's vibrations, meV": [123, 148, 162], "relaxation volume, Å³": 3.0, "strain energy of the fixed cell, eV": 0.0, "atoms around the guest (x y z from it, Å)": "Si 1.75 0.00 0.42; Si -1.75 0.00 0.42; W 0.00 -1.61 -0.91; W 0.00 1.61 -0.91; Si 0.00 1.63 1.72; Si 0.00 -1.63 1.72; Si 1.62 0.00 -2.21; Si -1.62 0.00 -2.21; W 1.61 0.00 2.99; W -1.61 0.00 2.99"}, "the highest saddle for travel within the (0 0 1) plane, in r²SCAN": {"on a hop in which": "the guest moves 2.27 Å", "form": "The guest lies 1.41 Å from the nearest site, which is one of Si.", "guest's nearest atoms' distances, Å": {"Si": [1.62, 1.62], "W": [1.71]}, "guest's Bader charge, e": -0.79, "guest's Bader volume, Å³": 4.3, "quanta of the guest's vibrations across the path, meV": [204, 232], "relaxation volume, Å³": 3.9, "strain energy of the fixed cell, eV": 0.0, "atoms around the guest (x y z from it, Å)": "Si -1.14 1.14 -0.17; Si 0.70 -0.70 1.29; W 0.62 -0.62 -1.47; Si 2.26 1.00 -0.18; Si -1.00 -2.26 -0.18; W -0.99 0.99 2.44; Si -2.58 -0.61 1.15; Si 0.61 2.58 1.15; W -2.59 -0.61 -1.47; W 0.61 2.59 -1.47; Si -1.00 1.00 -2.76; Si 2.24 -2.24 -0.17; W 2.22 0.98 2.44; W -0.98 -2.22 2.44"}, "the highest saddle for travel in all three dimensions, in r²SCAN": {"on a hop in which": "the guest moves 3.09 Å", "form": "The guest lies 1.31 Å from the nearest site, which is one of Si.", "guest's nearest atoms' distances, Å": {"Si": [1.56, 1.56]}, "guest's Bader charge, e": -0.74, "guest's Bader volume, Å³": 4.3, "quanta of the guest's vibrations across the path, meV": [73, 283], "relaxation volume, Å³": 3.8, "strain energy of the fixed cell, eV": 0.0, "atoms around the guest (x y z from it, Å)": "Si 0.96 0.96 -0.75; Si -0.96 -0.96 0.75; W 0.79 0.79 1.92; W -0.79 -0.79 -1.92; Si 0.80 -2.42 -0.66; Si 2.42 -0.80 0.66; Si -2.42 0.80 -0.66; Si -0.80 2.42 0.66; W 0.79 -2.41 1.95; W 2.41 -0.79 -1.95; W -2.41 0.79 1.95; W -0.79 2.41 -1.95; Si 0.81 0.81 -3.26; Si -0.81 -0.81 3.26"}, "path": {"about": "These hops can be repeated without end, with any steps between forms that differ by under 0.35 Å, which are taken to have no barrier and aren't listed. Energies here are r²SCAN's with the quicker settings, which can be 0.1 eV or more off, over form A, which is the lowest. A form with no energy wasn't fully relaxed in DFT, and its shape may be a learned potential's.", "forms": {"A": {"energy, eV": 0.0, "form": "The guest lies 1.65 Å from the nearest site, which is one of Si.", "guest's nearest atoms' distances, Å": {"Si": [1.8, 1.8], "W": [1.85, 1.85]}}}, "hops": [{"from": "A", "to": "A", "in which": "the guest moves 2.27 Å", "top, eV": 0.31}]}, "notes_on_the_results": {"doubts": ["Vacancies' energies converge slowly with the cell's size in MoSi₂ and WSi₂. "]}, "run_times": ["a perfect crystal, relaxed in r²SCAN in VASP, 4 runs (1 to 3 atoms): 74 to 657 s each on 32 vCPUs (AMD EPYC, Intel Xeon).", "a perfect crystal, relaxed in PBEsol in VASP, 3 runs (1 to 3 atoms): 35 to 256 s each on 32 vCPUs (AMD EPYC).", "a perfect crystal, relaxed in RPBE in VASP, 3 runs (1 to 3 atoms): 33 to 394 s each on 32 vCPUs (AMD EPYC, Intel Xeon).", "a perfect crystal, relaxed in r²SCAN+rVV10 in VASP, 3 runs (1 to 3 atoms): 73 to 430 s each on 32 vCPUs (AMD EPYC).", "a reference gas, relaxed in r²SCAN in VASP, with its vibrations (2 atoms): 197 s on 16 vCPUs (AMD EPYC).", "a reference gas, relaxed in PBEsol in VASP, with its vibrations (2 atoms): 195 s on 16 vCPUs (AMD EPYC).", "a reference gas, relaxed in RPBE in VASP, with its vibrations (2 atoms): 90 s on 16 vCPUs (AMD EPYC).", "a reference gas, relaxed in r²SCAN+rVV10 in VASP, with its vibrations (2 atoms): 550 s on 16 vCPUs (AMD EPYC).", "single points in r²SCAN and r²SCAN+rVV10 in VASP, with Bader charges by critic2, and r²SCAN's levels on the fine mesh, 4 runs (192 to 193 atoms): 6,488 to 10,103 s each on 32 vCPUs (AMD EPYC, Intel Xeon).", "a PBEsol single point in VASP, on the coarse mesh, 4 runs (192 to 193 atoms): 1,541 to 2,474 s each on 16 vCPUs (AMD EPYC, Intel Xeon).", "a RPBE single point in VASP, on the coarse mesh, 4 runs (192 to 193 atoms): 1,617 to 2,993 s each on 16 vCPUs (AMD EPYC, Intel Xeon).", "a search for forms and paths with the learned potential PET-OMat-S 1.0, which only proposes structures (193 atoms): 911 s on 8 vCPUs (AMD EPYC).", "a search for forms and paths with the learned potential PET-MAD-S 1.6, which only proposes structures (193 atoms): 2,043 s on 8 vCPUs (AMD EPYC).", "the choice of the next runs, with any further paths from the learned potential PET-OMat-S 1.0, 7 runs: 1 to 3 s each on 4 vCPUs (AMD EPYC, Intel Xeon).", "a r²SCAN single point in VASP, to screen a proposed structure, 14 runs (193 atoms): 1,463 to 2,548 s each on 16 vCPUs (AMD EPYC, Intel Xeon).", "a r²SCAN relaxation in VASP, with the guest's force constants, 3 runs (193 atoms): 3,456 to 9,416 s each on 32 vCPUs (AMD EPYC, Intel Xeon).", "a r²SCAN search for a saddle in VASP, with the guest's force constants and a descent to its ends, 9 runs (193 atoms): 2,058 to 17,571 s each on 32 vCPUs (AMD EPYC, Intel Xeon).", "a r²SCAN search for a saddle in VASP, from an elastic band, with the guest's force constants and a descent to its ends, 2 runs (193 atoms): 7,565 to 21,733 s each on 32 vCPUs (AMD EPYC).", "PBEsol single points in VASP, with and without spin, 2 runs (193 atoms): 4,231 to 4,478 s each on 16 vCPUs (AMD EPYC)."]}